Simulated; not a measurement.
{"formula": "Ca3AlN3", "space_group": "Cmcm", "property": "spin–orbit splittings at the band edges", "method": {"name": "r²SCAN with spin–orbit coupling", "program": "dft", "known_error": "In our tests on 11 semiconductors with no atom heavier than tellurium, r²SCAN's split-off energies were typically 5% under the measured ones (in Carrier and Wei, arXiv:cond-mat/0403409), while its gaps are usually too narrow, and its spin splittings have had only one test against measurement (Sakano et al., arXiv:1205.3005)."}, "notes": ["The bands, and so the gap, were made self-consistent with spin–orbit coupling, with no atom moved.", "The crystal has an inversion, which with time reversal keeps every level twofold, so no band's spins are split.", "Coordinates of k are in the reciprocal axes of the conventional cell."], "caution": "The crystal's structure or ground state is in some doubt; see the notes after the results.", "values": {"r²SCAN_gap_without_the_coupling_eV": 0.55, "r²SCAN_gap_with_the_coupling_eV": 0.55, "valence_top_at": "zone-boundary point k = (0, 1, 0)", "conduction_bottom_at": "Γ", "valence_spin_splitting_meV": 0, "valence_spin_splitting_coefficient_α_eV_Å": 0, "conduction_spin_splitting_meV": 0, "conduction_spin_splitting_coefficient_α_eV_Å": 0}, "structure": {"cell": {"a": 8.556, "b": 10.292, "c": 4.996}, "sites": [["Ca", "4c", 0, 0.1022, 0.25], ["Ca", "8g", 0.2278, 0.3829, 0.25], ["Al", "4c", 0, 0.6949, 0.25], ["N", "4c", 0, 0.8771, 0.25], ["N", "8g", 0.1981, 0.6278, 0.25]], "relaxed_in": "r²SCAN", "starting_structure": "a calculated one from the Open Quantum Materials Database"}, "ground_state": {"method": "r²SCAN", "program": "dft", "energy_above_hull_meV_per_atom": 97, "magnetic_order": "none"}, "notes_on_the_results": {"notes": ["Without the coupling, neither edge is a threefold level that lies clear of the other bands, so no split-off energy is given.", "The remaining notes are on the crystal's structure and ground state.", "The crystal lies 97 meV per atom above another structure of this formula, one from the Materials Project in space group P2_1/c.", "At its size, the gap in r²SCAN is typically 20 to 40% too narrow, by our tests, and can be under half the real one."]}, "run_times": {"this_property": ["r²SCAN+SOC single point with band energies (14 atoms, 64 k-points, with a search for the band edges over many further k-points): 21 s on 16 vCPUs (Intel Xeon)."]}}